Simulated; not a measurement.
{"formula": "Ca6Co3ScO12", "space_group": "C2", "property": "effective masses", "method": {"name": "r²SCAN+U without spin–orbit coupling or phonons, as the bare bands' conductivity masses, averaged over each edge's carriers at 300 K", "program": "The DFT code and BoltzTraP2 26.3.1"}, "notes": ["A carrier's mass is the harmonic mean over directions.", "The distance to the next band is the least at one k-point, among the states within 0.1 eV of the edge.", "The moments are held in their order, which a real crystal may have lost at 300 K. Another order, even of nearly the same energy, can halve or double a heavy mass.", "Values are capped at 50 mₑ. A heavier mass is only rough, and the interpolation's noise can make it far too light.", "These masses can depend strongly on the U, and with the same U two codes differed by a quarter in one of our tests. Real carriers in such a crystal may hop as small polarons, which are left out.", "The remaining notes are on the crystal's structure and ground state.", "In our tests on oxides, the gap in r²SCAN with a U missed measured ones by 0.5 eV on average, and was about as often too wide as too narrow.", "r²SCAN+U can choose the wrong magnetic order, or give one to a crystal that really has none.", "With a U, an order of the d orbitals can distort a crystal far more than it really does."], "caution": "Some of these results are doubtful; see the notes after them.", "structure": {"cell": {"a": 8.721, "b": 9.086, "c": 6.317, "beta": 93.45}, "sites": [["Ca", "2a", 0, 0, 0], ["Ca", "2b", 0, 0.7608, 0.5], ["Ca", "4c", 0.1817, 0.4484, 0.6335], ["Ca", "4c", 0.1831, 0.3184, 0.1308], ["Co", "2a", 0, 0.6377, 0], ["Co", "4c", 0.2482, 0.6312, 0.2496], ["Sc", "2b", 0, 0.1312, 0.5], ["O", "4c", 0.0611, 0.2318, 0.7944], ["O", "4c", 0.0612, 0.5308, 0.2919], ["O", "4c", 0.1239, 0.7959, 0.1597], ["O", "4c", 0.1262, 0.9646, 0.6631], ["O", "4c", 0.2194, 0.5678, 0.9614], ["O", "4c", 0.2271, 0.1971, 0.4596]], "relaxed_in": "r²SCAN+U (U = 2.3 eV on Co)", "starting_structure": "a calculated one from the Materials Project"}, "values": {"electron_mass_mₑ": "over 50", "electron_masses_by_direction_mₑ": {"at 5° from c": "over 50", "at 5° from the normal to the bc plane": "over 50", "along b": "over 50"}, "electron_density_of_states_mass_mₑ": 20, "effective_density_of_conduction_states_at_300_K_per_cm3": 2.3e+21, "distance_to_the_next_conduction_band_of_its_spin_eV": 0.42, "hole_mass_mₑ": 12, "hole_masses_by_direction_mₑ": {"at 5° from c": 6.7, "at 5° from the normal to the bc plane": 14, "along b": 41}, "hole_density_of_states_mass_mₑ": 12, "effective_density_of_valence_states_at_300_K_per_cm3": 1.1e+21, "distance_to_the_next_valence_band_of_its_spin_eV": 0.0}, "ground_state": {"method": "r²SCAN+U", "program": "dft", "energy_above_hull_meV_per_atom": 17, "magnetic_order": "antiferromagnetic", "kind_of_order_is_decided_in_this_method": false}, "notes_on_the_results": {"notes": ["Electrons: 140 mₑ at 5° from c, 200 at 5° from the normal to the bc plane and 4400 along b, with a harmonic mean of 240. Their density-of-states mass, with all bands and valleys, is 20.3 mₑ. At the edge's own wavevector, the next band of its spin lies 0.44 eV higher. Among the states within 0.1 eV of the edge, that vertical distance falls to about 0.42 eV.", "The gap of these bands, 1.62 eV, is well under HSE06's, 2.75, but HSE06 can overstate the gaps of such compounds, so either may be the nearer.", "The magnetic cell is twice as large as the crystal's primitive cell. That folds the bands, so the next band can be the same one, brought from another wavevector.", "The remaining notes are on the crystal's structure and ground state.", "The crystal's relaxation began in space group R32 with 22 atoms in the primitive cell, and didn't keep that symmetry."], "on_the_method": {"known_error": "We have no test on magnets or on bands as narrow as its electrons' and holes', whose masses depend strongly on the functional and the U, and whose real carriers often hop as small polarons."}}, "run_times": {"this_property": ["r²SCAN+U single point with band energies, 7 runs (44 atoms, 72 k-points, spin-polarised): from 2.2 min (bands at 38 k-points) to 7.1 min (bands at 251 k-points) on 16 vCPUs (AMD EPYC), summing to 34 min.", "BoltzTraP2, band interpolation and Boltzmann transport (44 atoms, 30 bands, 298 irreducible k-points): 9 s on 4 vCPUs (AMD EPYC).", "Together these used 9.2 vCPU-hours."]}}